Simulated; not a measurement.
{"formula": "GeO2", "space_group": "P4_2/mnm", "property": "vacancy", "of": {"defect": "Ge vacancy", "charge": 0}, "method": {"name": "r²SCAN supercell, relaxed in a fixed cell", "program": "dft", "known_error": "In 25 pure metals the vacancy's energy was 0.3 eV from the measured one on average and up to 1.1 eV off, and five vacancies other than O's in compounds with a gap were 0.2 to 1.1 eV too low; no alloy or metallic compound was checked, and of magnetic compounds only two oxides, whose O vacancies were 0.3 and 0.9 eV too high."}, "notes": ["Those differ slightly, which adds to the error of any difference between the runs, and can by itself fail a check.", "It is in a supercell of 96 atoms that repeats every 10.5 Å.", "In the compound the chemical potential of Ge is at most its element's, and wherever it is lower, the vacancy costs less by as much.", "Only the neutral defect was calculated, though in a crystal with a gap a charged one may cost less.", "The remaining notes are on the crystal's structure and ground state.", "The gap in r²SCAN is typically 20 to 30% too narrow, by our tests."], "caution": "Some of these results are doubtful; see the notes after them.", "structure": {"cell": {"a": 4.411, "c": 2.87}, "sites": [["Ge", "2a", 0, 0, 0], ["O", "4f", 0.306, 0.306, 0]], "relaxed_in": "r²SCAN", "starting_structure": "a calculated one from the Materials Project"}, "values": {"formation_energy_with_its_atom_put_in_its_element_eV": 11.65, "element_as": "Ge (space group Fd-3m)", "change_of_net_moment_muB": 0.0}, "ground_state": {"method": "r²SCAN", "program": "dft", "energy_above_hull_meV_per_atom": 0, "magnetic_order": "none"}, "notes_on_the_results": {"notes": ["With no atom moved, it would take 13.86 eV in a run without spin, and perhaps far less with spin. In the unrelaxed cell, electrons or holes crowd the bands, for which our own rough estimate has taken 0.19 eV off. Without such corrections, relaxing gains 2.39 eV.", "Relaxing moves the nearest atoms: 6 O by between 1.06 Å inwards and 0.12 Å outwards. That counts only the distance from the site, and the whole move is up to 1.73 Å. The distances that shorten by 0.4 Å or more, to under 3.6 Å, are 1 O–O from 2.87 to 1.37 Å, 1 O–O from 2.68 to 1.54 Å, 1 Ge–O from 4.47 to 2.85 Å, 1 Ge–O from 3.45 to 2.90 Å, 1 Ge–O from 4.41 to 3.07 Å, 1 O–O from 3.75 to 2.44 Å and 2 more, which may include new bonds.", "The crystal's gap in r²SCAN is 2.51 eV, and the vacancy leaves no level deep in it, and no free electrons or holes. Its filled levels lie up to about 0.2 eV above the valence band.", "A learned potential (PET-OMat) gave DFT its first guess. It also pushed the atoms around this vacancy to look for other minima, and the lowest that it reached in that way led DFT to the form that counts. Such a search can miss a still lower one. Six further starting structures for DFT had a new bond or two between the vacancy's anions. Those gave no clearly lower form. Also relaxed: the same site from a starting structure with bonded anions, 0.58 eV higher (its largest move is O's 1.50 Å, its shortest new contact is O–O at 1.45 Å and its highest filled level lies about 0.4 eV above the valence band); the same site from a starting structure with bonded anions, 0.68 eV higher (its largest move is O's 0.85 Å and its shortest new contact is O–O at 1.19 Å); the same site from its first guess, 0.87 eV higher (its largest move is O's 0.07 Å).", "The remaining notes are on the crystal's structure and ground state.", "The crystal's relaxation began in space group Pnnm with 6 atoms in the primitive cell, and ended within 0.03 Å of the higher symmetry of space group P4_2/mnm."]}, "run_times": {"this_property": ["The learned potential PET-OMat, relaxations of a supercell with a vacancy (95 atoms, 1 defect position): 89 s on 16 vCPUs (AMD EPYC).", "r²SCAN relaxation in a fixed cell, 20 runs (2×2×2 k-mesh): from 29 s (95 atoms, 5 steps) to 2.9 min (95 atoms, spin-polarised, 10 steps) on 16 vCPUs (AMD EPYC), summing to 28 min.", "r²SCAN single point, 23 runs (95 atoms): from 19 s (2×2×2 k-mesh) to 85 s (2×2×2 k-mesh, spin-polarised) on 16 vCPUs (AMD EPYC), summing to 20 min.", "r²SCAN single point, 2 runs (6 atoms): 5 s (128 k-points) and 6 s (432 k-points) on 4 vCPUs (AMD EPYC).", "r²SCAN single point, 2 runs (95 atoms, 2×2×2 k-mesh, spin-polarised): 2.0 to 2.2 min each on 16 vCPUs (AMD EPYC).", "Together these used 14 vCPU-hours.", "Its runs, timed or not, include those on the perfect crystal, but not any shared ones behind its element's energy."]}}